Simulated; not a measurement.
{"formula": "HfIrCu4", "space_group": "F-43m", "property": "electric field gradients and quadrupole couplings", "method": {"name": "r²SCAN", "program": "dft", "known_error": "In our tests on 74 crystals, 83 quadrupole couplings of various elements lay typically 10% from the measured ones, and within 25% four times in five, though small ones can be far off."}, "notes": ["The gradients are for atoms at rest. Vzz is the tensor's principal value of largest size. A coupling is the size of eQVzz/h, for the isotope's tabulated quadrupole moment Q (Stone, IAEA, INDC(NDS)-0833, 2021).", "Spin–orbit coupling is left out, which can move the gradients at and beside Hf and Ir. In our tests it moved some heavy elements' by next to nothing, and Bi's in Bi₂Se₃ by over half."], "caution": "Some of these results are doubtful; see the notes after them.", "values": {"sites": {"Hf": {"Vzz_1e21_V_per_m2": 0.0}, "Ir": {"Vzz_1e21_V_per_m2": 0.0}, "Cu": {"Vzz_1e21_V_per_m2": 0.24, "asymmetry": 0.0, "Vzz_axis": "along ⟨111⟩", "isotope": "63Cu", "quadrupole_coupling_size_MHz": 1.28, "highest_NQR_line_MHz": 0.64}}}, "structure": {"cell": {"a": 6.792}, "sites": [["Hf", "4a", 0, 0, 0], ["Ir", "4c", 0.25, 0.25, 0.25], ["Cu", "16e", 0.6245, 0.6245, 0.6245]], "relaxed_in": "r²SCAN", "starting_structure": "a calculated one from the Alexandria database"}, "ground_state": {"method": "r²SCAN", "program": "dft", "energy_above_hull_meV_per_atom": 53, "magnetic_order": "none"}, "notes_on_the_results": {"notes": ["At Cu, a coarser mesh of k-points changes the gradient by 7%.", "Among the atoms of Cu, Vzz lies along 4 different directions.", "By Löwdin's projections, Cu's d orbitals hold 9.72 electrons, and dxy + dx²−y² − (dxz + dyz)/2 − dz² is −0.01, with z along the axis of Vzz. These counts move charge from anions to cations, so they compare only between sites with like neighbours, and to about 0.03 electron. A positive imbalance makes Vzz more positive, but uneven p orbitals, which aren't counted, often outweigh it."]}, "run_times": {"this_property": ["r²SCAN single point with electric field gradients, 2 runs (6 atoms): 21 s (13×13×13 k-mesh) and 34 s (17×17×17 k-mesh) on 4 vCPUs (AMD EPYC).", "r²SCAN single point (6 atoms, 10×10×10 k-mesh): 16 s on 4 vCPUs (AMD EPYC).", "Together these used 4.7 vCPU-minutes."]}}